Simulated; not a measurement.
{"formula": "Ba2YGaTe5", "space_group": "Cmc2_1", "property": "electronic permittivity and Born charges", "method": {"name": "HSE06 perturbation theory, with the ions held, on the structure from r²SCAN+rVV10", "program": "dft", "known_error": "In our tests of HSE06 on 19 crystals without moments, the electronic permittivity was typically 2% from the measured one, and at worst 35% too low."}, "notes": ["Those differ slightly, which adds to the error of any difference between the runs, and can by itself fail a check.", "The indices and the reflectance, at normal incidence, hold well below the gap and above the vibrations, and the polarisability is by Clausius and Mossotti's relation. A single permittivity is a mean over directions, and the single index and the reflectance follow from the mean electronic permittivity. The principal indices are listed lowest first, and the birefringence is their spread.", "Tensors have x along a and y in the plane of a and b, and a Born tensor is that of the atom at its site's listed position, with a row for each direction of the field. An element's sites are numbered in the structure's order.", "The structure's stability wasn't tested in HSE06.", "The values leave out spin–orbit coupling.", "The remaining notes are on the crystal's structure and ground state.", "Without spin–orbit coupling, a narrow gap in r²SCAN+rVV10 of a compound of Sb, Te, Hg or Tl can be too wide as well as too narrow.", "With spin–orbit coupling a gap in r²SCAN+rVV10 is usually too narrow, so it needn't be nearer the real one than the gap without."], "caution": "Some of these results are doubtful; see the notes after them.", "values": {"electronic_permittivity": 7.21, "refractive_index": 2.69, "principal_refractive_indices": [2.602, 2.681, 2.772], "birefringence": 0.17, "reflectance_below_the_gap": 0.209, "electronic_polarisability_Å3_per_formula_unit": 51.3, "electronic_permittivity_tensor": [[7.68, 0, 0], [0, 6.77, 0], [0, 0, 7.19]], "born_charges_e": [{"site": "Ba1", "mean": 2.66, "tensor": [[2.49, 0, 0], [0, 2.5, 0.45], [0, 0.32, 2.98]]}, {"site": "Ba2", "mean": 2.85, "tensor": [[2.74, 0, 0], [0, 2.92, -0.44], [0, 0.06, 2.89]]}, {"site": "Y", "mean": 3.46, "tensor": [[4.28, 0, 0], [0, 3.35, -0.5], [0, -0.47, 2.75]]}, {"site": "Ga", "mean": 2.49, "tensor": [[3.05, 0, 0], [0, 2.29, 0.24], [0, 0.32, 2.12]]}, {"site": "Te1", "mean": -2.02, "tensor": [[-2.91, 0, 0], [0, -1.83, 0.07], [0, 0.07, -1.31]]}, {"site": "Te2", "mean": -2.57, "tensor": [[-3.26, 0, 0], [0, -1.72, -0.04], [0, 0.02, -2.74]]}, {"site": "Te3", "mean": -2.33, "tensor": [[-2.41, 0, 0], [0, -2.48, -0.02], [0, -0.13, -2.1]]}, {"site": "Te4", "mean": -2.48, "tensor": [[-2.19, 0, 0], [0, -2.72, 0], [0, -0.05, -2.53]]}, {"site": "Te5", "mean": -2.06, "tensor": [[-1.8, 0, 0], [0, -2.31, 0.09], [0, 0.17, -2.06]]}]}, "structure": {"cell": {"a": 4.467, "b": 20.16, "c": 14.149}, "sites": [["Ba", "4a", 0, 0.1215, 0], ["Ba", "4a", 0, 0.1268, 0.3612], ["Y", "4a", 0, 0.204, 0.6625], ["Ga", "4a", 0, 0.4405, 0.2609], ["Te", "4a", 0, 0.0439, 0.653], ["Te", "4a", 0, 0.2969, 0.0175], ["Te", "4a", 0, 0.3126, 0.3168], ["Te", "4a", 0, 0.3518, 0.6795], ["Te", "4a", 0, 0.4984, 0.9207]], "relaxed_in": "r²SCAN+rVV10", "starting_structure": "a measured one from the Crystallography Open Database"}, "ground_state": {"method": "r²SCAN+rVV10", "program": "dft", "energy_above_hull_meV_per_atom": 0, "magnetic_order": "none"}, "notes_on_the_results": {"notes": ["The field's k-mesh was a little too coarse. So HSE06's response is corrected by two thirds of the change that r²SCAN shows from that mesh to a converged one, since HSE06's electronic permittivity changed by about that share in our tests. Uncorrected, the mean electronic permittivity is 7.05.", "Where the gap without exact exchange is narrow or closed, as it is here, HSE06's electronic permittivity can be far off."]}, "run_times": {"this_property": ["HSE06 single point (18 atoms, 20 k-points): 31 s on 16 vCPUs (AMD EPYC).", "HSE06 DFPT permittivity and Born charges with their ground state (18 atoms, 20 k-points): 45 min on 32 vCPUs (Intel Xeon).", "r²SCAN DFPT permittivity and Born charges with their ground state (18 atoms, 20 k-points): 2.4 min on 16 vCPUs (AMD EPYC).", "r²SCAN DFPT permittivity and Born charges with their ground state (18 atoms, 81 k-points, further k-points of its own for the field's response): 3.2 min on 16 vCPUs (AMD EPYC).", "Together these used 26 vCPU-hours."]}}